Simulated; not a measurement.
{"formula": "InAs", "space_group": "F-43m", "property": "point defect", "of": {"defect": "Bi on In's site"}, "method": {"name": "HSE06 supercell at one k-point, with the atoms relaxed from where r²SCAN+rVV10 left them after a search in PBEsol, and corrected for its size, with r²SCAN+rVV10's changes of energy in a larger supercell of 128 atoms", "program": "VASP 6.6.1, with our DFT code for the band gap and the permittivities, our DFT code for the step to the valence-band top, and pydefect 0.10.1 for the correction", "known_error": "This sort of defect wasn't checked systematically, but donors' levels deeper than 0.1 eV were 0.3 eV from measured ones on average, and anion vacancies' 0.5 eV; those tests had no larger supercell and no relaxation in the hybrid. This method failed a later check on impurities in Ge, which was that check's only host with a gap under 1 eV. It missed 9 of 19 measured levels, and we allowed at most a fifth. With each missed one put at a band edge, it was off by 31% of the gap on average, and a guess of mid-gap by 24%. That leaves out 11 more, which it hadn't settled or hadn't been run for. Any check of this hybrid's levels against measurement, here or in the notes, used r²SCAN's step from the supercell's highest filled level to the valence-band top. None was repeated with the hybrid's own step, which is used here. That step is calculated in our DFT code, and is taken to be the same in VASP."}, "notes": ["Only the nearest neighbours are listed, so longer bonds may be left out."], "caution": "Some of these results are doubtful; see the notes after them.", "structure": {"cell": {"a": 6.082}, "sites": [["In", "4a", 0, 0, 0], ["As", "4c", 0.25, 0.25, 0.25]], "relaxed_in": "r²SCAN+rVV10", "starting_structure": "a measured one from the Crystallography Open Database"}, "values": {"host_band_gap_eV": 0.43, "stable_charges": [2, 1, 0], "further_charges_may_be_stable": true, "transition_levels": [{"charges": "+2/+1", "above_valence_band_eV": 0.16, "below_conduction_band_eV": 0.27}, {"charges": "+1/0", "above_valence_band_eV": null, "below_conduction_band_eV": null}], "capture_of_a_carrier": {"charge_before": 2, "captures": "electron", "zero_phonon_line_eV": 0.27, "relaxation_energy_eV": 0.15, "mean_phonon_energy_meV": 22, "huang_rhys_factor": 6.9, "classical_barrier_to_nonradiative_capture_eV": 0.02, "emission_peak_if_radiative_eV": null, "emission_width_at_300_K_eV": null}}, "ground_state": {"method": "r²SCAN+rVV10", "program": "our DFT code", "energy_above_hull_meV_per_atom": 0, "magnetic_order": "none"}, "notes_on_the_results": {"notes": ["Charges from +2 to 0 were calculated, in a supercell of 54 atoms whose images lie 12.9 Å apart. There, at one mean-value k-point, away from Γ, VASP relaxed ten defect structures with PBEsol, and then, with r²SCAN+rVV10, the best at each charge that the defect held. A relaxation stops, often at its first step in the second functional, once it is predicted to gain under 4 meV more in the first or 8 meV in the second, and that gain is counted. One that runs out of steps may have up to 50 meV left. The size correction (after Kumagai and Oba) uses a static permittivity of 14.9, from our DFT code's perturbation theory with r²SCAN. That functional gives this crystal a direct gap of only 0.15 eV, so the permittivity is a rough one, from a coarse k-mesh that avoids the points of high symmetry.", "VASP then relaxed the perfect cell and three of the defect's structures in HSE06, on the same lattice but without dispersion forces. The perfect cell's atoms hardly moved. The valence-band top is the perfect cell's highest level, moved by HSE06's own step from its k-point to the true top, and the gap of 0.4 eV is HSE06's by our DFT code. The step from the perfect cell's highest filled level to the valence-band top is 0.16 eV, by two HSE06 runs in our DFT code on r²SCAN+rVV10's structures: the perfect supercell at its one k-point, and the crystal's own cell on a k-mesh. Having only one k-point shifts that level, usually downwards through the exact exchange, and counting the step from it cancels that error.", "With r²SCAN+rVV10, VASP also relaxed the states that are stable or nearly so in a larger supercell, of 128 atoms whose images lie 17.2 Å apart, and corrected them likewise. That changed their energies by −0.01 eV at +2, 0.00 eV at +1 and +0.02 eV at 0. HSE06 wasn't run in that cell, and its energies at those charges are given the same changes.", "As the Fermi level rises through the gap, the defect's charge goes from +2 to +1, then 0. (+2/+1) lies 0.16 eV above the valence-band top and 0.27 eV below the conduction-band bottom. (+1/0) isn't settled: at a charge of 0, a further electron may well be held like the one before it, but this method can't show by how much. It isn't known whether the defect can turn negative.", "Counting from the valence-band top, the study from r²SCAN+rVV10's energies, in the same gap, has (+2/+1) at 0.03 eV; (+1/0) not settled.", "At a charge of +2, it has 4 As at 2.72 Å, where In had 4 As at 2.63 Å. At a charge of +1, with one unpaired electron and 76% of the atoms' spin on four As, it has 4 As at 2.77 Å, where In had 4 As at 2.63 Å.", "The defect's own relaxation in HSE06 gained 0.00 eV at +2, 0.00 eV at +1 and 0.01 eV at 0.", "At a charge of +2 the defect can capture an electron from the conduction-band bottom, which frees 0.27 eV. The atoms then move, by 2.1 amu^½ Å in mass-weighted distance, and give 0.15 eV to phonons, so the emission peaks at 0.12 eV. Of that relaxation, 0.02 eV is the correction for the cell's size, mostly for the ions' polarisation beyond it. The motion and its forces are only those within the cell. By the forces that set off that motion, the phonons' mean energy is 22 meV, and so the Huang–Rhys factor is 6.9. That makes the band 0.14 eV wide at half its height in the cold, and 0.21 eV at 300 K. The two states' parabolas cross 0.02 eV up, which is the classical barrier to capture without light. Any error in HSE06's gap passes into these energies. Stiff modes rule the phonons' mean energy, so the Huang–Rhys factor is a lower bound. By these energies so much of what the capture frees goes to phonons that it would hardly give light, so its peak and width are only for information. In our one test, HSE06 put the emission of C in GaN 0.6 eV too low.", "Spin–orbit coupling is left out, and could move a level in the 6p shell of Bi by half an eV or more, though hardly one in its 6s shell. That near the valence-band top, and at so high a charge, (+2/+1) may not lie in the gap at all, given the error of the correction for the cell's size. Not every starting structure settled in the search for a distortion that traps an electron at a charge of +2, so a lower state at a charge of +1 may have been missed.", "These further numbers aren't settled. By HSE06's own states, at +2, +1 and 0, (+1/0) lies 0.15 eV inside the conduction band.", "The functionals r²SCAN+rVV10, HSE06 and DD-RSH-CAM agree that this defect can turn positive (a donor level), and that it is stable at a charge of +2, +1 and 0. A level counts here however deep it is, and needn't dope the crystal. Further charges may be stable in each. The one level that can be compared is (+2/+1): r²SCAN+rVV10, HSE06 and DD-RSH-CAM put it 7%, 37% and 36% of the way up their gaps, and differ by 30% of the gap. Levels that aren't settled in r²SCAN+rVV10, HSE06 or DD-RSH-CAM are left out of this comparison, and the functionals may differ more on those. These results aren't independent: each hybrid starts from r²SCAN+rVV10's structures and spins and tries no other charge, and r²SCAN+rVV10 takes HSE06's band edges.", "The remaining notes are on the crystal's structure and ground state.", "In r²SCAN+rVV10, a gap as narrow as this crystal's is often half the real one, or less."]}, "run_times": {"this_property": ["Our DFT code, r²SCAN single point, 2 runs (2 atoms): 2 s (6×6×6 k-mesh) and 6 s (9×9×9 k-mesh) on 4 vCPUs (AMD EPYC 9R45).", "Our DFT code, r²SCAN single point with band energies, 4 runs (2 atoms, 7×7×7 k-mesh): from 3 s (bands at 2 k-points) to 5 s (bands at 4 k-points) on 4 vCPUs, summing to 16 s.", "Our DFT code, HSE06 single point with band energies, 2 runs (2 atoms, 7×7×7 k-mesh): 5 s (bands at 1 k-point) and 17 s (bands at 2 k-points) on 16 vCPUs (AMD EPYC).", "Our DFT code, r²SCAN DFPT permittivity and Born charges with their ground state (2 atoms, 5×5×5 k-mesh): 16 s on 4 vCPUs (Intel Xeon Platinum 8488C).", "Our DFT code, r²SCAN DFPT Γ-point phonons with their ground state (2 atoms, 5×5×5 k-mesh): 31 s on 4 vCPUs (Intel Xeon Platinum 8259CL).", "pydefect, finite-size charge corrections, 21 runs: 2 to 4 s each on 4 vCPUs, summing to 55 s.", "Our DFT code, HSE06 single point of the perfect supercell for the step to the valence-band top (54 atoms, 1 k-point): 71 s on 16 vCPUs (Intel Xeon).", "Our DFT code, HSE06 single point with band edges for the step to the valence-band top (2 atoms, 392 k-points): 26 s on 16 vCPUs (Intel Xeon).", "Its runs, timed or not, include those on the perfect crystal, and the semilocal search for the defect's structures."]}}